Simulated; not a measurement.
{"formula": "Pd4PtCu5", "space_group": "P4/mmm", "property": "orbital make-up of the electronic states", "method": {"name": "r²SCAN, with Löwdin's projections of the states", "program": "our DFT code", "known_error": "In our tests on 61 crystals, our DFT code and VASP agreed within 0.05 eV on a centre and 1 point on a share nine times in ten, but another choice of orbitals often changes a share by 10 to 60% of itself, and typically moves a centre by 0.1 eV, or by 0.3 for an early metal's d and 0.7 for a metal's p."}, "notes": ["Our DFT code projects the states on free atoms' orbitals, made orthogonal by Löwdin's method, and our own script averages over energy, so counts and shares are approximate.", "A shell's centre is the mean energy of the middle 80% of its filled states, over all its element's atoms, and its marks are the means around their 10% and 90% points. Its count includes its share of the bonds, so a formally empty shell has one too.", "Energies are from the Fermi level, and states are counted down to −12 eV. A shell may have gaps between its marks, so its centre is a mean and needn't be a level. Weight in a distant band can pull a mark far out, and the centre too.", "Densities of states are of both spins, and are converged to about 5%, except beside narrow peaks and in dips. Those at the Fermi level are averaged over about 0.1 eV, so beside a steep edge they take in its tail.", "The rest of the states lies in shells that aren't named, such as most elements' outer s, or in no orbital, as between the atoms. Most metals' empty p shells aren't projected on, so their neighbours' counts and shares take in part of that weight.", "These states are calculated without spin–orbit coupling, which would split Pt 5d."], "values": {"filled_shells": {"Pd 4d": {"electrons_per_atom": 9.5, "centre_eV": -2.39, "lower_mark_eV": -4.4, "upper_mark_eV": -0.4}, "Pt 5d": {"electrons_per_atom": 9.2, "centre_eV": -2.79, "lower_mark_eV": -5.1, "upper_mark_eV": -0.4}, "Cu 3d": {"electrons_per_atom": 9.7, "centre_eV": -2.01, "lower_mark_eV": -3.8, "upper_mark_eV": -0.7}}, "states_at_the_fermi_level_per_eV_per_atom": 0.68, "mean_states_per_eV_per_atom_in_ranges_from_the_fermi_level": {"−1.5 to 0 eV": 2.58, "−0.3 to 0 eV": 1.7, "0 to 0.3 eV": 0.31, "0 to 1.5 eV": 0.23}, "shares_at_the_fermi_level_percent": {"Cu 3d": 38, "Pd 4d": 34, "Pt 5d": 16, "the rest": 12}, "states_at_the_fermi_level_per_eV_per_atom_of_its_element": {"Pd 4d": 0.57, "Pt 5d": 1.1, "Cu 3d": 0.51}}, "structure": {"cell": {"a": 2.97, "c": 15.031}, "sites": [["Pd", "2g", 0, 0, 0.2013], ["Pd", "2g", 0, 0, 0.4004], ["Pt", "1a", 0, 0, 0], ["Cu", "1d", 0.5, 0.5, 0.5], ["Cu", "2h", 0.5, 0.5, 0.1011], ["Cu", "2h", 0.5, 0.5, 0.3009]], "relaxed_in": "r²SCAN", "starting_structure": "a calculated one from the Alexandria database"}, "ground_state": {"method": "r²SCAN", "program": "our DFT code", "energy_above_hull_meV_per_atom": 10, "magnetic_order": "none"}, "notes_on_the_results": {"notes": ["Within 1.5 eV of the Fermi level the density of states, per eV and atom and averaged over about 0.1 eV, is highest (4.45) at −1.35 eV. It stays above half of that from −1.68 to −0.93 eV, which reaches beyond those 1.5 eV. Within 1.5 eV of the Fermi level it is lowest (0.16) at +1.00 eV."]}, "run_times": {"this_property": ["Our DFT code, r²SCAN single point with density of states (10 atoms, 432 k-points, 2,420-point k-mesh for the density of states): 20 s on 16 vCPUs (AMD EPYC)."]}}